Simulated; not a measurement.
{"formula": "Bi14O16(SeO4)5", "space_group": "C2", "property": "Seebeck coefficient against doping and temperature", "of": {"carriers": "holes"}, "method": {"name": "Boltzmann equation at a constant relaxation time, on HSE06's bands without spin–orbit coupling, as our own script fitted them to its levels and r²SCAN's", "program": "The DFT code and BoltzTraP2 26.3.1", "known_error": "In our only tests with gaps over 1 eV in r²SCAN, on three oxides and TiCoSb, whose gaps reach 2.2 eV, it fell short of all 14 measured coefficients, typically by a third. Those tests were with spin–orbit coupling. Our checks add no k-points between the lines that a note describes, so a value can occasionally be off by several times what they show, above all where many bands cross near an edge, as in a supercell."}, "notes": ["Each mass is that of one parabolic band with as many holes and the same conductivity or Seebeck coefficient.", "The values without an axis are for grains of all orientations side by side. In so low a symmetry the axes are the conductivity's principal ones, which are found anew at each doping and temperature.", "While one sign of carrier conducts, the coefficient depends on how the relaxation time changes with energy, and not on its length. The second set of values has scattering in proportion to the density of states, which in doped crystals missed measurements by more, nearly always falling short, and sometimes had the wrong sign.", "The highest power factor is sought among the dopings of 10¹⁷ to 10²¹ per cm³ that give the coefficient the carriers' own sign, and leave the Fermi level within 0.5 eV of the gap.", "Doping only moves the Fermi level in the static crystal's bands, which is crude at 10²¹ per cm³. Phonon drag and polarons are left out, and whether the crystal can be so doped or so heated isn't calculated.", "The remaining notes are on the crystal's structure and ground state.", "With spin–orbit coupling a gap in r²SCAN is usually too narrow, so it needn't be nearer the real one than the gap without."], "caution": "Some of these results are doubtful; see the notes after them.", "structure": {"cell": {"a": 35.095, "b": 5.72, "c": 8.316, "beta": 101.44}, "sites": [["Bi", "4c", 0.0262, 0.0028, 0.3217], ["Bi", "4c", 0.0513, 0.499, 0.6129], ["Bi", "4c", 0.1021, 0.4945, 0.2621], ["Bi", "4c", 0.1314, 0.9895, 0.5538], ["Bi", "4c", 0.1788, 0.0031, 0.2172], ["Bi", "4c", 0.2107, 0.5707, 0.5323], ["Bi", "4c", 0.2441, 0, 0.8178], ["Se", "2a", 0, 0.4949, 0], ["Se", "4c", 0.0796, 0.0038, 0.938], ["Se", "4c", 0.1682, 0.5238, 0.893], ["O", "2b", 0, 0.2317, 0.5], ["O", "2b", 0, 0.7249, 0.5], ["O", "4c", 0.0132, 0.3366, 0.8538], ["O", "4c", 0.0356, 0.6575, 0.1016], ["O", "4c", 0.0443, 0.8658, 0.8116], ["O", "4c", 0.0669, 0.1319, 0.0991], ["O", "4c", 0.0732, 0.2731, 0.4307], ["O", "4c", 0.0778, 0.7592, 0.4444], ["O", "4c", 0.0967, 0.1939, 0.823], ["O", "4c", 0.1139, 0.8183, 0.0203], ["O", "4c", 0.1344, 0.5819, 0.7304], ["O", "4c", 0.1479, 0.2227, 0.3695], ["O", "4c", 0.1519, 0.7395, 0.3828], ["O", "4c", 0.1575, 0.4089, 0.0602], ["O", "4c", 0.1938, 0.7643, 0.9525], ["O", "4c", 0.1997, 0.9244, 0.6181], ["O", "4c", 0.1992, 0.3426, 0.8296], ["O", "4c", 0.2295, 0.7376, 0.3308], ["O", "4c", 0.232, 0.2197, 0.3066]], "relaxed_in": "r²SCAN", "starting_structure": "a guess, made by putting other elements into another crystal's structure, and relaxing or resizing it with learned potentials"}, "values": {"net_doping_per_cm3": [1e+18, 1e+19, 1e+20, 1e+21], "seebeck_coefficient_microvolt_per_K": {"300 K": [708, 510, 312, 114], "600 K": [769, 571, 373, 176], "900 K": [805, 607, 409, 212]}, "seebeck_coefficient_with_scattering_by_density_of_states_microvolt_per_K": {"300 K": [685, 487, 290, 100], "600 K": [766, 567, 369, 178], "900 K": [816, 618, 420, 227]}, "seebeck_coefficient_by_axis_microvolt_per_K": {"best conducting": {"300 K": [null, null, null, null], "600 K": [null, null, null, null], "900 K": [817, 619, 420, 223]}, "second": {"300 K": [713, 514, 316, 127], "600 K": [784, 585, null, null], "900 K": [null, null, null, null]}, "third": {"300 K": [null, null, null, null], "600 K": [null, null, null, null], "900 K": [null, null, null, null]}}, "conductivity_over_relaxation_time_1e18_per_ohm_m_s": {"300 K": [null, null, null, null], "600 K": [null, null, null, null], "900 K": [null, null, null, null]}, "conductivity_over_relaxation_time_by_axis_1e18_per_ohm_m_s": {"best conducting": {"300 K": [null, null, null, null], "600 K": [null, null, null, null], "900 K": [0.0019, 0.019, 0.19, 1.8]}, "second": {"300 K": [0.004, 0.04, 0.39, 3.0], "600 K": [0.0025, 0.025, 0.24, null], "900 K": [null, null, null, null]}, "third": {"300 K": [null, null, null, null], "600 K": [null, null, null, null], "900 K": [null, null, null, null]}}, "fermi_level_below_the_valence_band_top_eV": {"300 K": [-0.17, -0.11, -0.05, 0.02], "600 K": [-0.39, -0.27, -0.15, -0.02], "900 K": [-0.62, -0.44, -0.26, -0.07]}, "conductivity_mass_in_electron_masses": {"300 K": [null, null, null, null], "600 K": [null, null, null, null], "900 K": [null, null, null, null]}, "seebeck_mass_in_electron_masses": {"300 K": [5.3, 5.3, 5.2, 4.2], "600 K": [4.2, 4.2, 4.2, 3.9], "900 K": [3.7, 3.7, 3.7, 3.5]}, "highest_power_factor_over_relaxation_time_1e10_W_per_m_K2_s": {"300 K": null, "600 K": null, "900 K": null}, "doping_at_that_power_factor_per_cm3": {"300 K": null, "600 K": null, "900 K": null}, "seebeck_coefficient_at_that_power_factor_microvolt_per_K": {"300 K": null, "600 K": null, "900 K": null}, "gap_of_these_bands_eV": 3.85}, "ground_state": {"method": "r²SCAN", "program": "dft", "energy_above_hull_meV_per_atom": 0, "magnetic_order": "none"}, "notes_on_the_results": {"notes": ["The holes are so heavy that they may hop rather than move in bands, which the calculation assumes.", "The bands are r²SCAN's, corrected by a fit to HSE06's own levels at 34 k-points. Near the edges the fit misses a point that is left out of it by about 4 meV, on average.", "The bands have a gap of 3.85 eV, against a gap of 3.06 eV in r²SCAN.", "These bands leave out spin–orbit coupling, which in so large a cell could need more than the 108 GiB of memory that we gave a run. It would change the coefficient wherever it splits or moves a band's edge. In the DFT code's r²SCAN, the bands have a gap of 2.67 eV with it, and a gap of 3.06 eV without.", "The sums count the calculated bands' states within 1.2 eV of the band edges, with BoltzTraP2's limit on the Fermi function's argument (fd._FD_XMAX) set to 60. For the second set, our script finds the mean squared velocity at each energy in bins of 0.005 meV, on up to eight randomly shifted k-meshes.", "BoltzTraP2 interpolated the bands from 495 k-points that symmetry leaves distinct, and misses further points near the edges by about 3 meV. The crystal's lattice planes lie up to 17.2 Å apart, so each k-point near a band edge was put on a line of 16 across the zone, at right angles to those planes. As a check, the sums were repeated with lines of half as many, and with a Fourier series that is smoother from one line to the next, each time with other random shifts. That changes the given tables of Seebeck coefficients and conductivities by 5% or less, with a coefficient's size taken as at least 86 μV/K and at most 500. Any that it changes by over 5%, or doesn't give, is null, as is an axis's coefficient wherever its conductivity is. So is any mass or power factor that rests on one, or itself changes by over 10%, or whose best doping isn't settled.", "The remaining notes are on the crystal's structure and ground state.", "The ground state's band edges weren't searched for again with spin–orbit coupling, so its gap with that may be too wide.", "Without spin–orbit coupling, a wide gap in r²SCAN of an oxide of Bi is typically within about 10% of the measured edge of absorption."]}, "run_times": {"this_property": ["r²SCAN single point with band energies, 6 runs (55 atoms, 15 k-points): from 26 s (bands at 4 k-points) to 2.1 min (bands at 49 k-points) on 16 vCPUs (Intel Xeon), summing to 6.8 min.", "Gaussian-process model of a hybrid's correction to the bands, 3 runs: 2 to 3 s each on 4 vCPUs (Intel Xeon), summing to 8 s.", "HSE06 single point with band energies, 5 runs (55 atoms, 6 k-points, bands at 6 k-points, light settings): 60 s to 1.9 min each on 32 vCPUs (Intel Xeon), summing to 7.5 min.", "r²SCAN single point with band energies, 6 runs (55 atoms, 15 k-points): from 1.9 min (bands at 63 k-points) to 9.1 min (bands at 62 k-points) on 16 vCPUs (Intel Xeon), summing to 23 min.", "BoltzTraP2, band interpolation and Boltzmann transport, 3 runs (55 atoms, 31 bands): from 27 s (253 irreducible k-points) to 62 s (495 irreducible k-points) on 4 vCPUs, summing to 2.2 min.", "Together these used 12 vCPU-hours."]}}